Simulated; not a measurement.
{"formula": "BaSrMnSe3", "space_group": "Cmcm", "property": "refractive index and optical absorption", "method": {"name": "r²SCAN+rVV10 by independent particles, moved to HSE06's gap, without excitons, local fields, phonons or spin–orbit coupling", "program": "dft", "known_error": "We have no test on magnets, and in our tests on 54 other crystals with direct gaps over 1.2 eV, it missed the refractive index measured below the gap by 3% on average."}, "notes": ["In a magnet one shift for all transitions is crude, and those within an ion's own shell, which colour many such crystals, are missing.", "The onsets share the error of HSE06's gap. In our tests on eight chalcogenides of divalent manganese, HSE06 missed the measured gap by 0.3 eV on average, and was about 1 eV too narrow in the one oxide.", "The remaining notes are on the crystal's structure and ground state.", "Without a U, the gap in r²SCAN+rVV10 of a compound with moments on an open d shell can be several times too narrow.", "r²SCAN+rVV10 can choose the wrong magnetic order, or give one to a crystal that really has none."], "caution": "Some of these results are doubtful; see the notes after them.", "values": {"refractive_index_at_long_wavelengths": 2.27, "electronic_permittivity": 5.16, "refractive_index_at_589_nm": 2.41, "refractive_index_at_589_nm_by_polarisation": {"along a": 2.43, "along b": 2.37, "along c": 2.41}, "birefringence_at_long_wavelengths": 0.047, "birefringence_at_589_nm": 0.066, "abbe_number": null, "onset_of_direct_absorption_at_1_per_μm_eV": 3.18, "onset_above_band_gap_eV": 0.52, "onset_of_direct_absorption_at_10_per_μm_eV": 3.37, "direct_absorption_at_589_nm_per_μm": 0, "efficiency_of_an_ideal_solar_cell_0.5_μm_thick_by_direct_absorption_percent": 3.3}, "structure": {"cell": {"a": 4.349, "b": 14.098, "c": 11.598}, "sites": [["Ba", "4c", 0, 0.2516, 0.25], ["Sr", "4a", 0, 0, 0], ["Mn", "4c", 0, 0.5329, 0.25], ["Se", "4c", 0, 0.931, 0.25], ["Se", "8f", 0, 0.3592, 0.5796]], "relaxed_in": "r²SCAN+rVV10", "starting_structure": "a calculated one from the Open Quantum Materials Database"}, "ground_state": {"method": "r²SCAN+rVV10", "program": "dft", "energy_above_hull_meV_per_atom": 41, "magnetic_order": "antiferromagnetic"}, "notes_on_the_results": {"notes": ["Every transition is moved up by 0.74 eV, which makes the least direct gap 2.67 eV, as in HSE06. That is also its band gap, to within 0.02 eV.", "The transition across r²SCAN+rVV10's least direct gap is forbidden or nearly so: its Kane energy 2|p|²/m is under 0.01 eV. The first transition at that point whose mean Kane energy is 1 eV or more lies 1.14 eV higher.", "Direct absorption that is under 1 per μm, but can still matter in a thick piece, begins at the least direct gap of 2.67 eV.", "Some polarisation reaches 1 per μm at 2.96 eV, and at 3.25 eV all of them do, a spread of 0.29 eV. By axis, it is first reached at 3.24 eV along a, 3.22 eV along b and 2.96 eV along c.", "Up to 10 eV, the mean ε₂, smoothed by 0.1 eV, has peaks of 6.3 at 5.2 eV and 7.3 at 6.8 eV.", "The mean index rises by 0.1212 from 656 to 486 nm, for an Abbe number of 11.6, which doesn't count, since the crystal absorbs at or near those wavelengths.", "Sunlight (AM1.5G) offers 4.4 mA/cm² above the band gap of 2.66 eV, of which a film 500 nm thick on a mirror, with no reflection at its front, absorbs 1.5. With only the radiative loss of a perfect absorber with that gap, a film's efficiency would be 3.3%.", "The order of its spins splits polarisations that the given structure makes alike, so the spread of the onsets is unsure, and the birefringence may owe something to that order.", "The remaining notes are on the crystal's structure and ground state.", "Another structure of this formula, one from OQMD in space group Pnma, lies 29 meV per atom below the crystal."]}, "run_times": {"this_property": ["HSE06 single point with band energies (24 atoms, 12 k-points, bands at 7 k-points, spin-polarised): 88 s on 32 vCPUs (Intel Xeon).", "r²SCAN+rVV10 single point with independent-particle optics (24 atoms, 60 k-points, 351 bands, k·p interpolation between the k-points, spin-polarised): 5.2 min on 16 vCPUs (Intel Xeon).", "r²SCAN+rVV10 single point with independent-particle optics (24 atoms, 60 k-points, 1 k-point for the optics, 105 empty bands, spin-polarised): 84 s on 16 vCPUs (Intel Xeon).", "Together these used 2.5 vCPU-hours."]}}